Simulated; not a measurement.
{"formula": "PuCBr", "space_group": "C2/m", "property": "electric field gradients and quadrupole couplings", "method": {"name": "r²SCAN+rVV10", "program": "dft", "known_error": "In our tests on 74 crystals, none a known magnet or with a U, 83 quadrupole couplings lay typically 10% from the measured ones, but small ones can be far off, and in four salts with nearly degenerate d orbitals Fe's Mössbauer splittings were mostly 1.6 to 3 times too large."}, "notes": ["The gradients are for atoms at rest. Vzz is the tensor's principal value of largest size. A coupling is the size of eQVzz/h, for the isotope's tabulated quadrupole moment Q (Stone, IAEA, INDC(NDS)-0833, 2021).", "Spin–orbit coupling is left out, which can move the gradients at and beside Pu. In our tests it moved some heavy elements' by next to nothing, and Bi's in Bi₂Se₃ by over half.", "The gradients are those of the magnetic state, whose order, uneven filling of the orbitals or slight distortion can give a site a gradient or an asymmetry that the structure's symmetry forbids. Where it makes a site's atoms differ, the largest is given. An NQR line leaves out the hyperfine field of that order, which would split it.", "The remaining notes are on the crystal's structure and ground state.", "A partly filled 5f shell has several states in r²SCAN, and a calculation can end in one that is up to 0.1 eV per atom above the lowest, with another gap and another ranking of the magnetic orders. In our tests, r²SCAN's volumes for metals with moments on plutonium ran from 6% too small to 10% too large.", "The ground state's moments on plutonium are the spins alone, without the orbital moments that spin–orbit coupling brings. The real moments on plutonium, and their order, may be quite different, and in many such metals they vanish.", "DFT can miss strong correlation in the 5f bands of plutonium, so the real states at the Fermi level may be quite different.", "The ground state's two gaps alone don't show whether spin–orbit coupling has inverted the bands.", "Without a U, r²SCAN+rVV10 can turn an insulating oxide or halide with moments into a metal.", "r²SCAN+rVV10 can give a metal moments that are too large, or that the real one lacks, and can choose the wrong order."], "caution": "Some of these results are doubtful; see the notes after them.", "values": {"sites": {"Pu": {"Vzz_1e21_V_per_m2": null}, "C": {"Vzz_1e21_V_per_m2": -4.16, "asymmetry": 0.15}, "Br": {"Vzz_1e21_V_per_m2": -2.31, "asymmetry": 0.79, "Vzz_axis": "along b", "isotope": "79Br", "quadrupole_coupling_size_MHz": 17.2, "highest_NQR_line_MHz": 9.45}}}, "structure": {"cell": {"a": 6.973, "b": 3.716, "c": 10.077, "beta": 93.8}, "sites": [["Pu", "4i", 0.1432, 0, 0.1497], ["C", "4i", 0.4263, 0, 0.0394], ["Br", "4i", 0.1717, 0, 0.6564]], "relaxed_in": "r²SCAN+rVV10", "starting_structure": "a calculated one from the Open Quantum Materials Database"}, "ground_state": {"method": "r²SCAN+rVV10", "program": "dft", "energy_above_hull_meV_per_atom": 0, "magnetic_order": "antiferromagnetic"}, "notes_on_the_results": {"notes": ["In 10²¹ V/m², Vzz comes out as −17.9 (asymmetry 0.86) at Pu. That isn't given as a value, since the f shell may be partly filled, and this calculation can't be relied on for which of its orbitals are filled.", "By Löwdin's projections, Br's p orbital along the axis of Vzz holds 1.72 electrons, and the two across it 1.73 each on average. These counts move charge from anions to cations, so they compare only between sites with like neighbours, and to about 0.03 electron. In our tests an imbalance of under 0.2 electron followed the gradient poorly.", "At C, a coarser mesh of k-points may change the gradient by up to a quarter, or by 0.04 × 10²¹ V/m² where it is small.", "Where the asymmetry is near 1, Vzz's sign and axis say little."]}, "run_times": {"this_property": ["r²SCAN+rVV10 single point with electric field gradients, 2 runs (12 atoms, spin-polarised): 98 s (392 k-points) and 3.0 min (867 k-points) on 16 vCPUs (Intel Xeon).", "r²SCAN+rVV10 single point (12 atoms, 392 k-points, spin-polarised): 93 s on 16 vCPUs (Intel Xeon).", "Together these used 99 vCPU-minutes."]}}